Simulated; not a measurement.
{"formula": "LaMgGa", "space_group": "Pnma", "property": "plasma frequency and Fermi velocity", "method": {"name": "r²SCAN", "program": "The DFT code and BoltzTraP2 26.3.1", "known_error": "In our tests on 28 metals, its plasma frequencies missed the measured ones by 13% in the median and were mostly too high, most of all in the magnets Fe and FeSn, at 1.7 and 2.6 times the measured."}, "notes": ["BoltzTraP2 interpolated the bands from 780 irreducible k-points. The sums over the Fermi surface are at 300 K, without spin–orbit coupling. The plasma frequency is Drude's, unscreened. All electrons are taken to have one mean free path λ, which isn't calculated. Correlations that make electrons heavier are left out."], "values": {"plasma_frequency_eV": 1.57, "rms_fermi_velocity_1e5_m_per_s": 2.68, "resistivity_times_mean_free_path_1e-16_ohm_m2": 61.2, "lowest_plasma_frequency_eV": 1.36, "highest_plasma_frequency_eV": 1.9, "resistivity_times_mean_free_path_along_best_axis_1e-16_ohm_m2": 43.7, "resistivity_times_mean_free_path_along_worst_axis_1e-16_ohm_m2": 83.1}, "structure": {"cell": {"a": 7.787, "b": 4.606, "c": 8.532}, "sites": [["La", "4c", 0.0179, 0.25, 0.1823], ["Mg", "4c", 0.1456, 0.25, 0.5614], ["Ga", "4c", 0.2755, 0.25, 0.8842]], "relaxed_in": "r²SCAN", "starting_structure": "a calculated one from the Open Quantum Materials Database"}, "ground_state": {"method": "r²SCAN", "program": "dft", "energy_above_hull_meV_per_atom": 34, "magnetic_order": "none"}, "notes_on_the_results": {"notes": ["The plasma frequency is 1.90 eV along b, 1.39 along a and 1.36 along c, with a root mean square of 1.57. On their own k-mesh, these sums have 0.33 states per eV and atom at the Fermi level.", "The resistivity times λ is 43.7 × 10⁻¹⁶ Ω m² along b, 71.0 along c and 83.1 along a, with a harmonic mean of 61.2.", "The remaining notes are on the crystal's structure and ground state.", "The crystal lies 34 meV per atom above another structure of this formula, a measured one (COD 7222781) in space group P-62m."]}, "run_times": {"this_property": ["r²SCAN single point with band energies, 7 runs (12 atoms, 160 k-points): from 17 s (bands at 54 k-points) to 62 s (bands at 780 k-points) on 16 vCPUs (Intel Xeon), summing to 4.4 min.", "BoltzTraP2, band interpolation and Boltzmann transport, 4 runs (12 atoms, 8 bands): from 4 s (54 irreducible k-points) to 8 s (780 irreducible k-points) on 4 vCPUs (AMD EPYC), summing to 20 s.", "Together these used 72 vCPU-minutes."]}}